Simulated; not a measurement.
{"material": "Ga on AlGaN₂(10-10)", "family": "contacts to nitride semiconductors", "design": {"semiconductor": "AlGaN2", "face": "(10-10)", "contact": "Ga"}, "name": "Ga on AlGaN₂(10-10)", "semiconductor": "AlGaN2", "semiconductor_face": "(10-10)", "contact": "Ga", "contact_structure": "α-gallium", "contact_space_group": "Cmce", "spin": "none, so any magnetic order is left out", "terminating_element": null, "segregated_element": null, "method": "Periodic cells of alternating semiconductor and contact, each with two interfaces and its own orientation of the contact, which takes the strain. The learned potential PET-MAD chose each cell's endings and arrangement. Our DFT code then relaxed all but the semiconductor's middle in r²SCAN (PAW, 480 eV). A barrier joins r²SCAN's Fermi level to the bulk's HSE06 band edges through the electrostatic potential in that middle, with spin–orbit coupling in the valence edge. It is the named face's, and the interface energy is the mean of that face's and the opposite one's. The interface energy is against the bulk semiconductor and the strained contact, whose strain energy is the learned potential's, at the chemical potentials given, which are in the middle of any range that is left free, and against the pure element for any added atoms. That with no reservoir has each cell at the potentials that favour it least, of those that the two crystals allow with the difference between the two mixed elements held as given. A relaxation has settled once its forces are under 0.12 eV/Å and the next step promises under 0.03 eV, or once they are under 0.35 eV/Å and two steps have gained under 0.03 eV.", "check_against_measurements": {"summary": "This method failed its comparison with measurements on such contacts. Against published electron barriers of 13 contacts on GaN and AlN, it was 1.16 eV off (root mean square), though studies of n-type and p-type layers differ by more than that among themselves. Within one study, the difference between two contacts was 1.00 eV off, which is worse than the 0.42 eV of predicting none. AlGaN₂, BN, most compounds and interface energies are unchecked. That comparison came before the search was made to favour stoichiometric faces, and a rerun of most of its cases was still worse than predicting none. The calculated gaps of GaN and AlN are 3.15 and 5.61 eV, against a measured 3.43 (Liu et al., MRS Proceedings) and 6.02 (Physical Review B 82, 075208, 2010). So these values are this method's, and aren't known to be a real contact's.", "properties": {}}, "notes": ["with one cell, the barrier is that of the arrangement found, and another search could give a different one", "this face is nonpolar, but the ordered crystal's two sides differ, so the barrier is one side's, and is rough, as the potential's slope in the semiconductor's middle is followed in a straight line to the face", "every interface is clean and at 0 K; the search lets the outer 3 to 4 Å of each crystal mix, which for a reactive metal can take up most or all of the contact, as that may be only 11 Å thick", "the search is short and can miss the lowest arrangement, and the barriers have no image lowering or band bending", "the k-mesh is shifted to leave out the zone's centre, so states at a band's very edge aren't sampled; a negative barrier means that the Fermi level lies in the band, and its size is rough", "VASP supplied the band edges' small steps from the k-mesh to the true extrema, and the spin–orbit shift", "the two mixed elements' chemical potentials differ as the energies of formation of AlN and GaN do, or as nearly as the contact allows", "in choosing the cells, any more or less N than a stoichiometric face has was priced at whichever end of the semiconductor's range of chemical potentials favours it least", "AlGaN₂ is an ordered crystal, which stands for the alloy with equal parts"], "electron_barrier_eV": 1.49, "hole_barrier_eV": 2.7, "hse06_band_gap_eV": 4.18, "interface_energy_J_per_m2": 1.31, "interface_energy_with_no_reservoir_J_per_m2": 1.31, "values_are": "means over the cells", "cells_without_a_result": 0, "barrier_standard_error_eV": 0.27, "barrier_standard_error_is": "from the 0.27 eV by which such a contact's cells usually scatter", "chemical_potentials_against_the_elements_eV": {"Al": -1.96, "Ga": 0.0, "N": -1.29}, "cells": [{"contact_face": "(010)", "contact_strains_percent": [7.0, -1.1], "area_angstrom2": 64.1, "formula": "Al32Ga83N68", "electron_barrier_eV": 1.49, "hole_barrier_eV": 2.7, "interface_energy_J_per_m2": 1.31, "rough_electron_barrier_at_the_opposite_face_eV": 1.45, "k_mesh": [4, 4, 1], "largest_force_eV_per_angstrom": 0.089, "relaxation_settled": true, "thickest_mixed_layer_angstrom": 0.0, "contact_atoms": 47, "contact_atoms_over_3.6_angstrom_from_the_semiconductors": 30, "structure_from_the_learned_potential": {"lattice_angstrom": [[-6.291, 0.0, 0.0], [-3.145, -10.195, 0.0], [3.402, 1.063, 37.486]], "species": ["Ga", "Ga", "Ga", "Ga", "Ga", "Ga", "Ga", "Ga", "Ga", "Ga", "Ga", "Ga", "Ga", "Ga", "Ga", "N", "Ga", "N", "N", "N", "N", "N", "Al", "Al", "N", "N", "Al", "Al", "N", "N", "Ga", "N", "Ga", "N", "Ga", "Ga", "Al", "N", "Al", "N", "Al", "N", "Al", "N", "Ga", "N", "Ga", "N", "Ga", "N", "Ga", "N", "Al", "N", "Al", "N", "Al", "N", "Al", "N", "Ga", "N", "Ga", "N", "Ga", "N", "Ga", "N", "Al", "N", "Al", "N", "Al", "N", "Al", "N", "Ga", "N", "Ga", "N", "Ga", "N", "Ga", "N", "Al", "N", "Al", "N", "Al", "N", "Al", "N", "Ga", "N", "Ga", "N", "Ga", "N", "Ga", "N", "Al", "N", "Al", "N", "Al", "N", "Al", "N", "Ga", "N", "Ga", "N", "Ga", "N", "Ga", "N", "Al", "Al", "Al", "Al", "N", "N", "N", "N", "N", "N", "N", "N", "Ga", "Ga", "Ga", "Ga", "Al", "Al", "Al", "Al", "N", "N", "N", "N", "N", "N", "N", "N", "Ga", "Ga", "Ga", "Ga", "Ga", "Ga", "Ga", "Ga", "Ga", "Ga", "Ga", "Ga", "Ga", "Ga", "Ga", "Ga", "Ga", "Ga", "Ga", "Ga", "Ga", "Ga", "Ga", "Ga", "Ga", "Ga", "Ga", "Ga", "Ga", "Ga", "Ga", "Ga", "Ga", "Ga", "Ga", "Ga", "Ga", "Ga", "Ga"], "cartesian_positions_angstrom": [[-6.499, -5.344, -13.982], [-3.071, -9.209, -13.88], [-6.59, -9.645, -13.746], [-5.413, -1.607, -13.593], [-1.242, -3.052, -13.648], [-3.231, -7.023, -12.551], [-3.225, -2.146, -12.486], [-6.159, -7.382, -12.488], [-3.193, -4.759, -11.513], [-6.371, -5.021, -11.407], [-6.236, -0.188, -11.355], [-3.085, 0.054, -11.254], [-7.922, -7.681, -10.526], [-4.612, -7.686, -10.467], [-4.918, -2.476, -10.474], [-4.806, -4.448, -10.423], [-1.402, -2.448, -10.462], [-1.608, -4.416, -10.398], [-7.851, -9.641, -10.344], [-4.619, -9.632, -10.348], [-7.864, -6.979, -8.7], [-4.707, -6.975, -8.678], [-4.735, -5.08, -8.627], [-1.592, -5.083, -8.622], [-4.719, -1.892, -8.626], [-1.583, -1.88, -8.613], [-4.708, -0.006, -8.551], [-1.548, -0.002, -8.544], [-3.162, -4.526, -7.727], [-6.306, -4.524, -7.722], [-6.293, -7.643, -7.748], [-6.277, -9.603, -7.7], [-3.133, -7.642, -7.726], [-3.13, -9.602, -7.683], [-3.151, -2.568, -7.724], [-6.295, -2.564, -7.7], [-3.148, -5.087, -5.893], [-3.144, -6.98, -5.921], [-6.292, -5.093, -5.892], [-6.291, -6.986, -5.932], [-3.143, -10.185, -5.872], [-6.291, -1.884, -5.906], [-6.288, -10.187, -5.881], [-3.147, -1.888, -5.915], [-4.718, -7.645, -4.994], [-4.718, -9.611, -4.994], [-7.864, -7.645, -4.994], [-7.864, -9.611, -4.994], [-1.573, -2.548, -4.994], [-1.573, -4.514, -4.994], [-4.718, -2.548, -4.994], [-4.718, -4.514, -4.994], [-1.573, -5.086, -3.178], [-7.864, -6.978, -3.178], [-4.718, -5.086, -3.178], [-4.718, -6.978, -3.178], [-7.864, -10.184, -3.178], [-4.718, -1.881, -3.178], [-4.718, -10.184, -3.178], [-1.573, -1.881, -3.178], [-3.145, -7.645, -2.27], [-3.145, -9.611, -2.27], [-6.291, -7.645, -2.27], [-6.291, -9.611, -2.27], [-6.291, -2.548, -2.27], [-6.291, -4.514, -2.27], [-3.145, -2.548, -2.27], [-3.145, -4.514, -2.27], [-6.291, -5.086, -0.454], [-6.291, -6.978, -0.454], [-3.145, -5.086, -0.454], [-3.145, -6.978, -0.454], [-6.291, -10.184, -0.454], [-3.145, -1.881, -0.454], [-3.145, -10.184, -0.454], [-6.291, -1.881, -0.454], [-7.864, -7.645, 0.454], [-7.864, -9.611, 0.454], [-4.718, -7.645, 0.454], [-4.718, -9.611, 0.454], [-4.718, -2.548, 0.454], [-4.718, -4.514, 0.454], [-1.573, -2.548, 0.454], [-1.573, -4.514, 0.454], [-4.718, -5.086, 2.27], [-4.718, -6.978, 2.27], [-1.573, -5.086, 2.27], [-7.864, -6.978, 2.27], [-4.718, -10.184, 2.27], [-1.573, -1.881, 2.27], [-7.864, -10.184, 2.27], [-4.718, -1.881, 2.27], [-6.291, -7.645, 3.178], [-6.291, -9.611, 3.178], [-3.145, -7.645, 3.178], [-3.145, -9.611, 3.178], [-3.145, -2.548, 3.178], [-3.145, -4.514, 3.178], [-6.291, -2.548, 3.178], [-6.291, -4.514, 3.178], [-3.145, -5.086, 4.994], [-3.145, -6.978, 4.994], [-6.291, -5.086, 4.994], [-6.291, -6.978, 4.994], [-3.145, -10.184, 4.994], [-6.291, -1.881, 4.994], [-6.291, -10.184, 4.994], [-3.145, -1.881, 4.994], [-4.718, -7.643, 5.896], [-4.718, -9.607, 5.9], [-7.864, -7.643, 5.896], [-7.865, -9.606, 5.898], [-1.572, -2.544, 5.9], [-1.572, -4.508, 5.901], [-4.718, -2.545, 5.899], [-4.719, -4.509, 5.9], [-4.723, 0.01, 7.696], [-1.57, 0.011, 7.698], [-4.719, -5.083, 7.7], [-7.86, -5.082, 7.701], [-7.864, -6.977, 7.731], [-4.717, -6.978, 7.731], [-4.717, -1.883, 7.736], [-1.572, -1.882, 7.738], [-6.294, -9.607, 8.59], [-3.146, -9.612, 8.613], [-3.145, -4.506, 8.602], [-6.289, -4.51, 8.617], [-3.145, -7.653, 8.618], [-6.291, -7.645, 8.618], [-3.144, -2.546, 8.634], [-6.289, -2.547, 8.636], [-3.152, 0.006, 10.369], [-3.143, -5.076, 10.381], [-6.293, -0.0, 10.415], [-6.288, -5.078, 10.411], [-3.145, -6.966, 10.47], [-6.291, -6.964, 10.473], [-6.285, -1.887, 10.489], [-3.143, -1.883, 10.495], [-4.73, -9.579, 11.223], [-7.865, -9.579, 11.244], [-1.576, -4.489, 11.269], [-4.71, -4.497, 11.277], [-4.718, -7.642, 11.355], [-7.864, -7.639, 11.36], [-1.565, -2.523, 11.43], [-4.717, -2.535, 11.42], [-1.728, -5.224, 13.06], [-5.039, -10.029, 13.104], [-7.57, -10.058, 13.126], [-4.525, -5.153, 13.098], [-4.97, -7.479, 14.023], [-7.565, -7.53, 14.031], [-1.262, -2.105, 14.024], [-4.935, -2.159, 14.02], [-3.054, -3.735, 14.729], [-6.31, -4.413, 14.836], [-3.154, -9.269, 14.777], [-4.788, -1.52, 16.476], [-4.868, -7.835, 16.54], [-1.764, -4.728, 16.822], [-4.508, -4.328, 16.821], [-1.231, -0.955, 16.339], [-7.52, -7.341, 16.538], [-2.81, -2.406, 18.031], [-8.989, -9.326, 17.55], [-5.943, -5.963, 18.286], [-6.35, -9.778, 17.524], [-3.263, -6.502, 18.152], [-6.5, -2.935, 17.991], [-3.428, -3.156, 20.323], [-3.23, -9.968, 19.984], [-6.788, -6.494, 20.602], [-3.044, -5.722, 20.561], [-5.994, -2.657, 20.404], [-5.95, -9.408, 19.993], [-7.505, -4.136, 21.899], [-4.373, -0.931, 21.538], [-4.285, -7.857, 21.422], [-1.742, -1.336, 21.41], [-7.815, -8.556, 21.805], [-5.166, -5.366, 22.445]]}, "structure_relaxed_in_r2scan": {"lattice_angstrom": [[-6.291, 0.0, 0.0], [-3.145, -10.195, 0.0], [3.464, 1.078, 37.626]], "species": ["Ga", "Ga", "Ga", "Ga", "Ga", "Ga", "Ga", "Ga", "Ga", "Ga", "Ga", "Ga", "Ga", "Ga", "Ga", "N", "Ga", "N", "N", "N", "N", "N", "Al", "Al", "N", "N", "Al", "Al", "N", "N", "Ga", "N", "Ga", "N", "Ga", "Ga", "Al", "N", "Al", "N", "Al", "N", "Al", "N", "Ga", "N", "Ga", "N", "Ga", "N", "Ga", "N", "Al", "N", "Al", "N", "Al", "N", "Al", "N", "Ga", "N", "Ga", "N", "Ga", "N", "Ga", "N", "Al", "N", "Al", "N", "Al", "N", "Al", "N", "Ga", "N", "Ga", "N", "Ga", "N", "Ga", "N", "Al", "N", "Al", "N", "Al", "N", "Al", "N", "Ga", "N", "Ga", "N", "Ga", "N", "Ga", "N", "Al", "N", "Al", "N", "Al", "N", "Al", "N", "Ga", "N", "Ga", "N", "Ga", "N", "Ga", "N", "Al", "Al", "Al", "Al", "N", "N", "N", "N", "N", "N", "N", "N", "Ga", "Ga", "Ga", "Ga", "Al", "Al", "Al", "Al", "N", "N", "N", "N", "N", "N", "N", "N", "Ga", "Ga", "Ga", "Ga", "Ga", "Ga", "Ga", "Ga", "Ga", "Ga", "Ga", "Ga", "Ga", "Ga", "Ga", "Ga", "Ga", "Ga", "Ga", "Ga", "Ga", "Ga", "Ga", "Ga", "Ga", "Ga", "Ga", "Ga", "Ga", "Ga", "Ga", "Ga", "Ga", "Ga", "Ga", "Ga", "Ga", "Ga", "Ga"], "cartesian_positions_angstrom": [[-6.503, -5.31, -13.965], [-3.056, -9.236, -13.795], [-6.58, -9.544, -13.758], [-5.319, -1.657, -13.627], [-1.299, -3.0, -13.75], [-3.154, -7.019, -12.539], [-3.173, -2.096, -12.367], [-6.238, -7.339, -12.418], [-3.18, -4.746, -11.533], [-6.354, -4.99, -11.413], [-6.24, -0.127, -11.378], [-3.084, 0.119, -11.257], [-7.951, -7.662, -10.524], [-4.572, -7.663, -10.509], [-4.931, -2.455, -10.5], [-4.788, -4.437, -10.419], [-1.383, -2.443, -10.484], [-1.597, -4.42, -10.39], [-7.859, -9.629, -10.332], [-4.62, -9.621, -10.331], [-7.866, -6.98, -8.684], [-4.71, -6.978, -8.684], [-4.732, -5.082, -8.632], [-1.588, -5.085, -8.623], [-4.726, -1.888, -8.628], [-1.577, -1.88, -8.615], [-4.713, -0.004, -8.556], [-1.549, 0.0, -8.55], [-3.16, -4.522, -7.72], [-6.302, -4.523, -7.713], [-6.289, -7.645, -7.76], [-6.279, -9.604, -7.693], [-3.14, -7.642, -7.734], [-3.132, -9.6, -7.672], [-3.151, -2.565, -7.742], [-6.295, -2.564, -7.71], [-3.148, -5.087, -5.901], [-3.145, -6.981, -5.914], [-6.292, -5.095, -5.899], [-6.29, -6.989, -5.926], [-3.143, -10.186, -5.878], [-6.291, -1.886, -5.901], [-6.289, -10.188, -5.888], [-3.147, -1.89, -5.914], [-4.718, -7.645, -4.994], [-4.718, -9.611, -4.994], [-7.864, -7.645, -4.994], [-7.864, -9.611, -4.994], [-1.573, -2.548, -4.994], [-1.573, -4.514, -4.994], [-4.718, -2.548, -4.994], [-4.718, -4.514, -4.994], [-1.573, -5.086, -3.178], [-7.864, -6.978, -3.178], [-4.718, -5.086, -3.178], [-4.718, -6.978, -3.178], [-7.864, -10.184, -3.178], [-4.718, -1.881, -3.178], [-4.718, -10.184, -3.178], [-1.573, -1.881, -3.178], [-3.145, -7.645, -2.27], [-3.145, -9.611, -2.27], [-6.291, -7.645, -2.27], [-6.291, -9.611, -2.27], [-6.291, -2.548, -2.27], [-6.291, -4.514, -2.27], [-3.145, -2.548, -2.27], [-3.145, -4.514, -2.27], [-6.291, -5.086, -0.454], [-6.291, -6.978, -0.454], [-3.145, -5.086, -0.454], [-3.145, -6.978, -0.454], [-6.291, -10.184, -0.454], [-3.145, -1.881, -0.454], [-3.145, -10.184, -0.454], [-6.291, -1.881, -0.454], [-7.864, -7.645, 0.454], [-7.864, -9.611, 0.454], [-4.718, -7.645, 0.454], [-4.718, -9.611, 0.454], [-4.718, -2.548, 0.454], [-4.718, -4.514, 0.454], [-1.573, -2.548, 0.454], [-1.573, -4.514, 0.454], [-4.718, -5.086, 2.27], [-4.718, -6.978, 2.27], [-1.573, -5.086, 2.27], [-7.864, -6.978, 2.27], [-4.718, -10.184, 2.27], [-1.573, -1.881, 2.27], [-7.864, -10.184, 2.27], [-4.718, -1.881, 2.27], [-6.291, -7.645, 3.178], [-6.291, -9.611, 3.178], [-3.145, -7.645, 3.178], [-3.145, -9.611, 3.178], [-3.145, -2.548, 3.178], [-3.145, -4.514, 3.178], [-6.291, -2.548, 3.178], [-6.291, -4.514, 3.178], [-3.145, -5.086, 4.994], [-3.145, -6.978, 4.994], [-6.291, -5.086, 4.994], [-6.291, -6.978, 4.994], [-3.145, -10.184, 4.994], [-6.291, -1.881, 4.994], [-6.291, -10.184, 4.994], [-3.145, -1.881, 4.994], [-4.718, -7.645, 5.901], [-4.717, -9.606, 5.892], [-7.863, -7.644, 5.901], [-7.864, -9.605, 5.888], [-1.572, -2.546, 5.906], [-1.572, -4.508, 5.895], [-4.718, -2.547, 5.904], [-4.718, -4.509, 5.894], [-4.718, 0.009, 7.691], [-1.566, 0.01, 7.697], [-4.718, -5.085, 7.7], [-7.859, -5.083, 7.701], [-7.862, -6.979, 7.726], [-4.716, -6.981, 7.727], [-4.713, -1.886, 7.731], [-1.568, -1.885, 7.733], [-6.291, -9.607, 8.571], [-3.138, -9.613, 8.592], [-3.144, -4.505, 8.589], [-6.287, -4.509, 8.602], [-3.142, -7.658, 8.627], [-6.29, -7.649, 8.628], [-3.141, -2.548, 8.645], [-6.284, -2.55, 8.646], [-3.145, 0.005, 10.363], [-3.144, -5.072, 10.383], [-6.276, -0.001, 10.405], [-6.284, -5.074, 10.409], [-3.142, -6.961, 10.458], [-6.29, -6.961, 10.464], [-6.274, -1.889, 10.48], [-3.139, -1.882, 10.486], [-4.714, -9.573, 11.171], [-7.853, -9.571, 11.218], [-1.574, -4.483, 11.25], [-4.707, -4.501, 11.266], [-4.714, -7.642, 11.356], [-7.865, -7.633, 11.379], [-1.558, -2.516, 11.437], [-4.709, -2.536, 11.449], [-1.698, -5.229, 13.048], [-4.991, -9.945, 13.083], [-7.5, -9.943, 13.136], [-4.576, -5.16, 13.116], [-4.944, -7.498, 14.019], [-7.604, -7.497, 14.032], [-1.274, -2.012, 13.971], [-4.869, -2.064, 13.981], [-2.996, -3.757, 14.736], [-6.331, -4.252, 14.827], [-3.132, -9.315, 14.808], [-4.826, -1.502, 16.508], [-4.935, -7.89, 16.56], [-1.804, -4.731, 16.88], [-4.483, -4.307, 16.875], [-1.283, -1.0, 16.356], [-7.558, -7.322, 16.564], [-2.843, -2.42, 18.065], [-9.008, -9.302, 17.591], [-6.057, -5.902, 18.325], [-6.319, -9.859, 17.651], [-3.387, -6.496, 18.166], [-6.487, -2.963, 18.034], [-3.488, -3.142, 20.363], [-3.254, -10.054, 20.01], [-6.819, -6.554, 20.637], [-3.059, -5.707, 20.568], [-6.063, -2.587, 20.434], [-5.941, -9.399, 20.11], [-7.516, -4.171, 21.968], [-4.429, -0.915, 21.563], [-4.219, -7.888, 21.554], [-1.796, -1.357, 21.526], [-7.662, -8.541, 22.03], [-5.121, -5.164, 22.429]]}}], "run_times": ["structure search with the learned potential PET-MAD (183 atoms): 982 s on 16 vCPUs (AMD EPYC).", "r²SCAN relaxation in our DFT code (183 atoms): 157 s on 16 vCPUs (AMD EPYC).", "r²SCAN single point in our DFT code (183 atoms): 851 s on 16 vCPUs (AMD EPYC)."]}